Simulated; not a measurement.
{"material": "AlN with Gd on 33.3% of the cation sites, stress-free", "series": ["AlN with 16 X on cation sites, in a cell of 48 formula units, stress-free: the element X changes", "AlN with n Gd on cation sites, in a cell of 48 formula units, stress-free: the number n changes"], "method": "Plane-wave PAW DFT in our DFT code, with static nuclei, in a neutral periodic cell of 48 formula units, Al32Gd16N48. Structures were searched with the learned potential PET-MAD, which also proposed the steps, and relaxed on r²SCAN+rVV10's forces at the k-point (¼, ¼, ¼). Values in r²SCAN, PBEsol and LDA are each relaxed again in that functional, on its own lattice, and HSE06's are single points on the r²SCAN+rVV10 structures. Energies, gaps and charges are taken on four k-points that include Γ, after a search for lower electronic states, which also tries spin in the main method, and in the others if the gap is narrow. A gap is between the last filled and the first empty level there, a defect's included. The smooth cutoff is centred at 570 eV, or 510 eV in HSE06. The cell's size and c/a are free, and it keeps its hexagonal or cubic shape. The cations are in one fixed quasi-random arrangement. The 4f shell of Gd is held in the core. Coordinations are Hoppe's effective ones, with their weighted bond lengths. The layered structure is the wurtzite's own cell, relaxed with each column's mean buckling held at zero, so it needn't be a minimum. Rock salt and zinc blende have a quasi-random arrangement of their own. Two cells' levels are lined up by the mean electrostatic potential at their N atoms. There is no vibrational, surface or interface energy.", "known_errors": ["The checks against measurements give mean differences, for r²SCAN+rVV10 unless another method is named. Our marks were set beforehand. A value's is in brackets, and changes between compositions or stresses have to be within 50% of their size, with 80% going the right way.", "The lattice constant a, against AlScN and GaScN films: 0.8% off on 13 values (mark 1%); the changes are 31% off; 9 of 9 go the right way. This met our marks.", "The ratio c/a, against AlScN, AlBN, GaScN and ZnMgO films: 0.9% off on 20 values (mark 1.5%); the changes are 33% off; 12 of 12 go the right way. This met our marks.", "The HSE06 gap, against AlScN, AlBN, AlYN and ZnMgO films: 12% off on 13 values (mark 10%); the changes are 39% off; 7 of 8 go the right way. This missed our marks.", "The dopant's share past which rock salt is lower than wurtzite, against where it first appears in films: 33% off on 4 values (mark 25%). This missed our marks. It's 49% against 35 to 40% in AlScN, 37% against 58% in ZnMgO, and 19% against 30% in AlCrN.", "Other dopants weren't checked, nor the effects of vacancies or strain.", "VASP's r²SCAN+rVV10 differs by 1% on 7 energies (of 339 meV per formula unit on average).", "In undoped crystals, on 33 energies (of 350 meV per formula unit on average), the differences from the RPA are 3% for r²SCAN+rVV10, 5% for r²SCAN, 9% for PBEsol, 6% for LDA and 4% for HSE06.", "A doped cell's stress-free phases are searched twice, the second time harder. So a lower form may remain.", "Another quasi-random arrangement of the dopants changed 36 energies between phases by 5% on average, and 27 meV per formula unit at most."], "energy_over_the_wurtzite_phase_meV_per_formula_unit": {"layered hexagonal (held flat)": {"r²SCAN+rVV10": 250.1, "r²SCAN": 254.3, "PBEsol": 208.8, "LDA": 212.3, "HSE06": 243.1, "methods_agree_on_the_sign": "yes"}, "zinc blende": {"r²SCAN+rVV10": 83.9, "r²SCAN": 83.8, "PBEsol": 81.7, "LDA": 83.0, "HSE06": 88.5, "methods_agree_on_the_sign": "yes"}}, "lowest_of_these": {"r²SCAN+rVV10": "wurtzite", "r²SCAN": "wurtzite", "PBEsol": "wurtzite", "LDA": "wurtzite", "HSE06": "wurtzite"}, "changes": {"from": "AlN, stress-free", "the layered hexagonal (held flat) phase's energy over the wurtzite phase's, in meV per formula unit": {"r²SCAN+rVV10": 32.7, "r²SCAN": 26.9, "PBEsol": 24.1, "LDA": 31.1, "HSE06": 27.2, "methods_agree_on_the_sign": "yes"}, "the zinc blende phase's energy over the wurtzite phase's, in meV per formula unit": {"r²SCAN+rVV10": 36.0, "r²SCAN": 35.5, "PBEsol": 37.2, "LDA": 37.9, "HSE06": 36.2, "methods_agree_on_the_sign": "yes"}, "the wurtzite phase's gap, in eV": {"r²SCAN+rVV10": -1.94, "r²SCAN": -1.92, "PBEsol": -1.61, "LDA": -1.9, "HSE06": -1.95, "methods_agree_on_the_sign": "yes"}, "the wurtzite phase's last filled and first empty levels, in eV": {"HSE06": [0.41, -1.54]}}, "phases": {"wurtzite": {"search": "PET-MAD relaxed 51 starts, of which 51 kept this phase, and r²SCAN+rVV10 refined 2.", "r²SCAN+rVV10": {"a_A": 3.35, "c_A": 5.236, "c_over_a": 1.563, "mean_u": 0.3894, "least_and_most_buckling_of_a_column_A": [0.26, 0.78], "volume_per_cation_site_A3": 25.44, "by_element": {"Al": {"coordination": 3.9, "bond_A": 1.924, "bader_charge_e": 2.48}, "Gd": {"coordination": 4.0, "bond_A": 2.258, "bader_charge_e": 1.85}, "N": {"coordination": 3.3, "bond_A": 1.966, "bader_charge_e": -2.27}}}, "r²SCAN": {"a_A": 3.356, "c_A": 5.248}, "PBEsol": {"a_A": 3.354, "c_A": 5.221}, "LDA": {"a_A": 3.327, "c_A": 5.176}, "gap_eV": {"r²SCAN+rVV10": 2.95, "r²SCAN": 2.98, "PBEsol": 2.5, "LDA": 2.52, "HSE06": 3.68}}, "layered hexagonal (held flat)": {"r²SCAN+rVV10": {"a_A": 3.528, "c_A": 4.664, "c_over_a": 1.322, "mean_u": 0.5, "least_and_most_buckling_of_a_column_A": [0.0, 0.0], "volume_per_cation_site_A3": 25.13, "by_element": {"Al": {"coordination": 3.9, "bond_A": 1.95, "bader_charge_e": 2.48}, "Gd": {"coordination": 4.6, "bond_A": 2.283, "bader_charge_e": 1.86}, "N": {"coordination": 3.4, "bond_A": 2.001, "bader_charge_e": -2.28}}}, "r²SCAN": {"a_A": 3.53, "c_A": 4.696}, "PBEsol": {"a_A": 3.54, "c_A": 4.606}, "LDA": {"a_A": 3.514, "c_A": 4.555}, "gap_eV": {"r²SCAN+rVV10": 1.61, "r²SCAN": 1.66, "PBEsol": 1.23, "LDA": 1.19, "HSE06": 2.29}, "last_filled_and_first_empty_levels'_shifts_from_the_wurtzite_phase_eV": {"HSE06": [0.84, -0.54]}}, "rock salt": {"search": "PET-MAD relaxed 51 starts, of which 51 kept this phase, and r²SCAN+rVV10 refined 4.", "not_found": "In r²SCAN+rVV10 it distorted past our own limit of 0.40 Å rms. It ended 0.49 Å rms from that lattice's sites. That end lies at +312.8 meV per formula unit from the wurtzite phase."}, "zinc blende": {"search": "PET-MAD relaxed 51 starts, of which 51 kept this phase, and r²SCAN+rVV10 refined 2.", "r²SCAN+rVV10": {"a_A": 4.669, "volume_per_cation_site_A3": 25.45, "by_element": {"Al": {"coordination": 3.9, "bond_A": 1.922, "bader_charge_e": 2.47}, "Gd": {"coordination": 4.0, "bond_A": 2.258, "bader_charge_e": 1.83}, "N": {"coordination": 3.3, "bond_A": 1.965, "bader_charge_e": -2.26}}}, "r²SCAN": {"a_A": 4.678}, "PBEsol": {"a_A": 4.67}, "LDA": {"a_A": 4.631}, "gap_eV": {"r²SCAN+rVV10": 2.9, "r²SCAN": 2.93, "PBEsol": 2.45, "LDA": 2.49, "HSE06": 3.6}, "last_filled_and_first_empty_levels'_shifts_from_the_wurtzite_phase_eV": {"HSE06": [-0.06, -0.13]}}}, "r²SCAN+rVV10_structure_of_the_wurtzite_phase": {"cell_A": [[10.049, 0.0, 0.0], [0.0, 11.604, 0.0], [0.0, 0.0, 10.472]], "fractional_positions": {"Al": "0.9991 0.0179 0.9959; 0.1669 0.2410 0.9996; 0.9961 0.1556 0.2460; 0.9920 0.0143 0.5037; 0.1427 0.2576 0.5018; 0.9910 0.1720 0.7496; 0.1577 0.4115 0.7507; 0.9894 0.6772 0.2683; 0.1532 0.9317 0.2636; 0.9844 0.4956 0.5172; 0.9879 0.6707 0.7434; 0.1541 0.9221 0.7530; 0.3306 0.1690 0.2667; 0.5109 0.4042 0.2625; 0.5181 0.2486 0.4868; 0.3380 0.4929 0.0106; 0.5032 0.7426 0.9943; 0.5209 0.9220 0.2636; 0.5228 0.7507 0.5081; 0.5140 0.9061 0.7405; 0.8298 0.2438 0.9875; 0.6767 0.1560 0.2659; 0.6829 0.9954 0.5020; 0.8331 0.2480 0.5085; 0.6768 0.1599 0.7359; 0.8285 0.4111 0.7432; 0.6523 0.4960 0.9931; 0.8436 0.9231 0.2648; 0.6824 0.5021 0.5106; 0.8286 0.7509 0.5113; 0.6753 0.6678 0.7444; 0.8432 0.9252 0.7400", "Gd": "0.1538 0.4071 0.2366; 0.9878 0.4914 0.9751; 0.1428 0.7593 0.0093; 0.1536 0.7607 0.4938; 0.3392 0.9907 0.0090; 0.5093 0.2562 0.0166; 0.3460 0.0030 0.4842; 0.3256 0.1624 0.7339; 0.5103 0.4116 0.7392; 0.3438 0.6766 0.2371; 0.3320 0.4896 0.4856; 0.3362 0.6745 0.7553; 0.6725 0.9999 0.9968; 0.8294 0.4068 0.2541; 0.8181 0.7605 0.9896; 0.6732 0.6673 0.2507", "N": "0.9978 0.0016 0.1868; 0.1644 0.2170 0.1837; 0.9887 0.1712 0.4351; 0.1272 0.4124 0.4488; 0.0009 0.0127 0.6864; 0.1337 0.2604 0.6841; 0.9993 0.1776 0.9362; 0.1874 0.4013 0.9498; 0.9873 0.5334 0.1863; 0.1464 0.7684 0.2366; 0.9696 0.6520 0.4515; 0.1417 0.9460 0.4381; 0.9946 0.4991 0.7085; 0.1398 0.7629 0.7136; 0.9841 0.6678 0.9177; 0.1464 0.9392 0.9328; 0.3423 0.0014 0.2388; 0.5072 0.2379 0.2355; 0.3242 0.2030 0.4497; 0.5376 0.4098 0.4454; 0.3342 0.9670 0.7034; 0.5235 0.2289 0.6674; 0.3257 0.1713 0.9467; 0.4912 0.4321 0.9469; 0.3540 0.4782 0.2044; 0.5160 0.7847 0.1688; 0.3593 0.6830 0.4584; 0.5397 0.9027 0.4411; 0.3092 0.4890 0.6963; 0.5305 0.7532 0.6842; 0.3376 0.6575 0.9848; 0.5090 0.8870 0.9165; 0.6786 0.0010 0.2181; 0.8322 0.2228 0.1750; 0.6802 0.1598 0.4470; 0.8316 0.4104 0.4712; 0.6754 0.9972 0.6882; 0.8329 0.2477 0.6899; 0.6796 0.1725 0.9153; 0.7959 0.3998 0.9297; 0.6467 0.4830 0.1748; 0.8530 0.7711 0.2057; 0.6753 0.6628 0.4627; 0.8437 0.9168 0.4519; 0.6929 0.5134 0.6879; 0.8329 0.7582 0.6966; 0.6437 0.6495 0.9296; 0.8593 0.9381 0.9188"}}, "run_times": ["one phase's search with PET-MAD, and its r²SCAN+rVV10 relaxations in our DFT code, 3 runs (96 atoms): 196 to 313 s each on 4 vCPUs (AMD EPYC).", "one phase's search with PET-MAD, and its r²SCAN+rVV10 relaxations in our DFT code, 3 runs (96 atoms): 180 to 354 s each on 8 vCPUs (AMD EPYC).", "one route's r²SCAN+rVV10 relaxations and elastic bands in our DFT code, with starts and steps from PET-MAD (96 atoms): 1,326 s on 4 vCPUs (AMD EPYC).", "r²SCAN+rVV10 single points in our DFT code, with a search for lower electronic states and Bader charges (96 atoms): 494 s on 8 vCPUs (AMD EPYC).", "the phases, bands and saddle relaxed again in r²SCAN, in our DFT code, with steps from PET-MAD (96 atoms): 702 s on 4 vCPUs (AMD EPYC).", "r²SCAN single points in our DFT code, with a search for lower electronic states (96 atoms): 194 s on 8 vCPUs (AMD EPYC).", "the phases, bands and saddle relaxed again in PBEsol, in our DFT code, with steps from PET-MAD (96 atoms): 535 s on 4 vCPUs (AMD EPYC).", "PBEsol single points in our DFT code, with a search for lower electronic states (96 atoms): 121 s on 8 vCPUs (AMD EPYC).", "the phases, bands and saddle relaxed again in LDA, in our DFT code, with steps from PET-MAD (96 atoms): 718 s on 4 vCPUs (AMD EPYC).", "LDA single points in our DFT code, with a search for lower electronic states (96 atoms): 108 s on 8 vCPUs (AMD EPYC).", "HSE06 single points in our DFT code, with a search for lower electronic states (96 atoms): 38 s on one H200."]}